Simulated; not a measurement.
{"formula": "Ti6VSb", "space_group": "Amm2", "property": "magnetic moments under pressure", "method": {"name": "r²SCAN, from cells of slightly less and more volume with the shape and atoms relaxed, at 0 K", "program": "dft", "known_error": "In our tests of r²SCAN on three strongly magnetic metals, the net moment's fall with pressure was within 12% of the measured one in two of them, but three times too small in YFe₂, and in 29 crystals whose d ln m/d ln V was 1 or more, another meta-GGA found no magnetic order in half, and typically differed by a factor of two in the rest."}, "notes": ["The values leave out spin–orbit coupling.", "The remaining notes are on the crystal's structure and ground state.", "r²SCAN can give a metal moments that are too large, or that the real one lacks, and can choose the wrong order."], "caution": "Some of these results are doubtful; see the notes after them.", "structure": {"cell": {"a": 4.666, "b": 6.264, "c": 9.597}, "sites": [["Ti", "2a", 0, 0, 0], ["Ti", "2b", 0.5, 0, 0.2636], ["Ti", "4d", 0, 0.2503, 0.2399], ["Ti", "4e", 0.5, 0.2251, 0.5259], ["V", "2a", 0, 0, 0.4722], ["Sb", "2b", 0.5, 0, 0.7906]], "relaxed_in": "r²SCAN", "starting_structure": "a calculated one from the Alexandria database"}, "values": {"log_moment_slope_with_log_volume": 1.64, "hydrostatic_bulk_modulus_GPa": 109}, "ground_state": {"method": "r²SCAN", "program": "dft", "energy_above_hull_meV_per_atom": 53, "magnetic_order": "antiferromagnetic"}, "notes_on_the_results": {"notes": ["With 2% less and more volume (steps of 0.02 in ln V), and the shape and atoms relaxed, in the same magnetic order, the pressure changes by +2.26 and −2.09 GPa, which is a bulk modulus of 109 GPa. Each 1% of volume changes a by 0.32%, b by 0.35% and c by 0.33%.", "The integral of the spin density's size, which is 0.97 μB per atom, changes by −3.33% when squeezed and by +3.23% when stretched, so d ln m/d ln V is 1.64.", "Its elastic constants didn't settle whether the structure is mechanically stable, and these results are for it with its symmetry kept.", "The remaining notes are on the crystal's structure and ground state.", "Against the structure on which the magnetic orders were first compared, the lowest one's relaxation shifts atoms by up to 0.08 Å."]}, "run_times": {"this_property": ["r²SCAN relaxation in a fixed cell, 8 runs (16 atoms, 320 k-points, spin-polarised): from 1.9 min to 3.9 min (both of those: 5 steps) on 16 vCPUs (Intel Xeon), summing to 22 min."]}}